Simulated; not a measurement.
{"material": "amorphous SiO₂/largely crystalline HfO₂ with an oxide layer of 50% Ag and 50% Dy", "family": "dipole layers between amorphous silica and largely crystalline hafnia", "design": {"dopant": "Ag", "codopant": "Dy", "share": 50}, "added_cations_1e14_per_cm2": {"Ag": 3.63, "Dy": 3.63}, "method": "Learned potentials made this structure. NEP89 quenched the two films, and PET-MAD relaxed them, and then, with every mass set to 25 u, melted the middle of the stack at 5000 K, held it at 3200 K for 4.5 ps, cooled it to 1400 K in 9 ps and then to 100 K, and relaxed it. r²SCAN in our DFT code at 500 eV (PAW, Γ point, dipole correction) then relaxed it for up to 12 steps, towards 0.12 eV/Å. Atoms tagged 0 stayed where the potentials put them, and those tagged 2 moved as one body. The undoped stacks' and crystalline oxides' values were calculated beforehand in our DFT code, with the same PAW files. A threshold shift is the vacuum step of a blank, which is the same stack with a layer of HfO₂, less this stack's. The learned potential is poor for open 4f shells, so it melted Y in place of Dy, and only the DFT relaxation tells the two apart. There Dy is trivalent, with its 4f electrons held in the core, so their levels are left out of the gap.", "check_against_measurements": "This method missed its check: for six elements, differences between mean shifts were 0.32 V off, where 0.25 was allowed and predicting no change gives 0.44. That supports a large change's direction, and not its size. The other quantities are unchecked. No measured shift was compared for Ag. Measured with Dy alone, in other stacks: about −0.25 V from a 1 nm cap, of which an unknown share reached the interface (Van Elshocht et al., Journal of Vacuum Science and Technology B 27, 209, 2009).", "limits": "There is no silicon channel, gate metal or fixed charge, and the layer was put at the interface by hand. The potentials have no explicit long-range electrostatics. PET-MAD's energies favour large dipoles more than r²SCAN's do, so it probably exaggerates differences between layers. The slab's free faces can set its gap. The melt's height is fixed by an assumed volume for each oxide, which the added thickness mostly repeats.", "note": "This is one small glass. Its step scatters from glass to glass by 0.6 to 1.2 V, depending on the layer, so only the mean of many is a prediction. A state's shares are as our DFT code divides it among the atoms, and another division would give other shares.", "caution": "Some of these results are doubtful; see the notes after them.", "zero_of_the_shifts": "The blank only adds HfO₂ to HfO₂, which should shift nothing, yet its vacuum step lies 0.26 ± 0.05 V from that of the stack with no layer, for an unknown cause. So the zero of these shifts is unsure by about that much, and those from the blank were mostly more negative than the measured ones.", "threshold_shift_of_all_cells_V": {"mean": -0.834, "standard_error": 0.084, "cells": 120, "mean_from_the_stack_with_no_layer": -0.566}, "r2SCAN": {"vacuum_step_hafnia_less_silica_eV": -1.732, "slab_gap_eV": 2.439, "highest_filled_state_shares": {"O": 0.37, "Si": 0.03, "Hf": 0.0, "Ag": 0.6, "Dy": 0.0}, "lowest_empty_state_shares": {"O": 0.42, "Si": 0.01, "Hf": 0.1, "Ag": 0.45, "Dy": 0.02}, "threshold_shift_V": 0.125, "largest_force_left_eV_per_angstrom": 2.038, "dopants": {"Ag": {"effective_coordination_number": 3.31, "oxygen_bond_angstrom": 2.329, "share_of_its_oxygens_on_Si": 0.46, "share_of_its_oxygens_on_Hf": 0.69}, "Dy": {"effective_coordination_number": 5.18, "oxygen_bond_angstrom": 2.231, "share_of_its_oxygens_on_Si": 0.45, "share_of_its_oxygens_on_Hf": 0.8}}, "Si_O_Si_bridges": 39, "oxygens_on_one_Si": 18, "O_O_bonds": 0}, "structure_from_the_learned_potentials": {"cell_angstrom": [10.5, 10.5, 29.0], "elements": "O O O Si O Si O Si O O O Si Si O Si O Si O O Si O O O Si Si O O O Si Si O Si O Si O Si O Si O Si O O Si O Si O O O O Si O O O O O O O O O O Si O Si O Si O O O O O Si O Hf Hf O Hf O O O O O O Hf O Hf Hf O Hf O Hf O O O O O Hf Hf Hf O O Hf O Hf O O O O Hf Hf O O O Hf O O O Hf O O Hf O O O Hf O O O O O O Hf O Hf O O O Hf O O Hf O O Hf O O Ag O Dy O O Ag O O Ag O O Dy Dy Dy Ag", "tags": "1110100110100011111010010000001110010101011001001011010100111100100011102221121221221211112211121112121211212121221211222122212121112122121212211111111111111111", "positions_angstrom": [[2.286, 5.491, 9.872], [5.948, 1.537, 13.262], [4.354, 0.61, 9.923], [3.048, 6.274, 8.609], [6.363, 8.234, 10.192], [3.704, 4.766, 6.144], [3.866, 1.414, 7.655], [5.115, 4.686, 14.73], [0.974, 9.213, 12.263], [5.513, 8.206, 5.53], [7.226, 5.824, 12.024], [8.765, 9.824, 6.462], [5.03, 0.634, 8.471], [2.208, 0.648, 5.706], [2.248, 8.17, 11.591], [9.354, 5.702, 13.622], [5.686, 7.219, 9.213], [7.674, 7.597, 13.898], [8.398, 1.426, 10.002], [8.962, 6.721, 6.653], [5.67, 5.698, 9.914], [8.94, 5.704, 7.933], [10.147, 10.12, 5.618], [3.898, 8.338, 17.573], [7.987, 1.631, 8.449], [7.657, 6.452, 5.683], [0.04, 3.918, 9.09], [5.44, 9.821, 7.58], [5.764, 9.775, 5.973], [8.961, 4.293, 8.73], [4.326, 6.063, 14.304], [6.353, 0.826, 14.683], [1.8, 0.492, 10.143], [3.611, 1.467, 6.054], [2.461, 5.691, 5.541], [8.382, 6.674, 12.751], [8.666, 0.412, 7.652], [1.427, 4.091, 10.024], [1.766, 6.825, 7.788], [1.108, 9.709, 9.388], [6.324, 6.992, 7.727], [8.005, 4.38, 10.043], [4.998, 2.643, 12.552], [6.371, 1.542, 8.522], [6.106, 6.777, 6.121], [9.049, 9.85, 12.799], [8.414, 3.063, 7.8], [5.112, 5.533, 5.718], [1.862, 8.378, 10.017], [1.471, 6.856, 6.179], [1.785, 6.958, 12.578], [10.117, 9.571, 10.116], [4.819, 0.511, 5.378], [2.232, 8.586, 17.477], [8.879, 8.308, 7.058], [5.853, 3.589, 11.524], [3.632, 4.993, 7.765], [3.628, 3.132, 5.732], [9.105, 7.917, 16.14], [2.492, 2.879, 9.724], [9.879, 9.072, 11.663], [7.942, 0.89, 15.055], [1.202, 9.896, 6.124], [1.726, 8.403, 5.644], [6.667, 4.854, 10.857], [1.096, 9.805, 7.728], [4.09, 7.516, 8.808], [7.354, 10.024, 5.645], [0.893, 3.934, 11.564], [3.655, 1.988, 11.866], [3.062, 1.513, 10.402], [10.402, 6.494, 5.912], [4.031, 9.441, 23.188], [9.288, 9.436, 23.2], [5.178, 0.688, 23.622], [1.93, 9.45, 19.319], [1.472, 2.751, 17.761], [0.251, 2.436, 21.804], [4.315, 2.128, 18.37], [5.503, 5.94, 21.803], [5.174, 4.191, 23.618], [4.102, 7.108, 18.616], [4.027, 5.937, 23.188], [8.034, 2.436, 21.618], [5.762, 0.632, 17.882], [1.369, 0.688, 22.086], [6.708, 4.204, 19.951], [8.456, 9.447, 14.726], [6.87, 2.469, 17.879], [2.783, 5.941, 19.547], [0.254, 9.438, 21.805], [8.029, 5.94, 21.617], [1.744, 0.822, 19.914], [4.185, 9.75, 18.344], [1.5, 4.282, 19.928], [1.364, 7.687, 22.082], [1.389, 8.898, 14.299], [2.678, 2.597, 19.378], [7.218, 7.612, 19.904], [2.738, 0.693, 23.561], [0.233, 7.653, 17.253], [10.431, 7.682, 23.616], [5.596, 4.003, 18.138], [5.173, 7.688, 23.619], [6.678, 4.689, 14.754], [3.096, 9.574, 14.544], [7.992, 0.688, 23.579], [0.224, 4.348, 17.971], [4.028, 2.437, 23.19], [6.744, 0.709, 19.896], [2.776, 5.934, 21.599], [9.702, 6.411, 18.43], [1.365, 4.186, 22.083], [2.782, 9.449, 21.601], [3.708, 8.579, 12.011], [5.509, 9.441, 21.809], [8.087, 2.359, 19.519], [6.971, 5.476, 17.692], [2.734, 4.189, 23.557], [9.286, 2.434, 23.2], [0.249, 5.935, 21.8], [9.239, 4.015, 19.265], [7.988, 7.688, 23.574], [6.619, 4.188, 22.1], [10.43, 4.185, 23.618], [5.346, 1.172, 15.913], [2.781, 2.436, 21.6], [1.334, 7.188, 15.387], [2.734, 7.69, 23.551], [9.834, 4.571, 16.294], [7.98, 5.851, 19.419], [9.332, 1.036, 18.961], [9.283, 5.934, 23.199], [7.122, 9.81, 17.513], [7.988, 4.187, 23.574], [8.038, 9.446, 21.618], [2.935, 5.962, 15.938], [10.435, 0.685, 23.621], [1.643, 7.615, 20.026], [6.623, 0.689, 22.103], [6.336, 9.706, 14.39], [5.508, 2.438, 21.81], [6.618, 7.689, 22.1], [4.003, 4.378, 19.34], [0.048, 9.158, 18.587], [3.067, 2.344, 15.877], [9.34, 7.528, 11.708], [8.298, 9.532, 19.288], [4.546, 4.548, 16.34], [4.438, 3.521, 13.811], [9.811, 2.348, 11.278], [2.072, 4.508, 15.053], [0.013, 9.924, 15.235], [10.237, 0.906, 16.934], [1.725, 5.861, 17.699], [4.349, 7.77, 16.155], [8.204, 5.824, 15.716], [4.779, 8.295, 13.889], [0.919, 5.156, 13.348], [7.353, 10.041, 10.329]]}, "structure_after_r2SCAN": {"cell_angstrom": [10.5, 10.5, 29.0], "elements": "O O O Si O Si O Si O O O Si Si O Si O Si O O Si O O O Si Si O O O Si Si O Si O Si O Si O Si O Si O O Si O Si O O O O Si O O O O O O O O O O Si O Si O Si O O O O O Si O Hf Hf O Hf O O O O O O Hf O Hf Hf O Hf O Hf O O O O O Hf Hf Hf O O Hf O Hf O O O O Hf Hf O O O Hf O O O Hf O O Hf O O O Hf O O O O O O Hf O Hf O O O Hf O O Hf O O Hf O O Ag O Dy O O Ag O O Ag O O Dy Dy Dy Ag", "tags": "1110100110100011111010010000001110010101011001001011010100111100100011102221121221221211112211121112121211212121221211222122212121112122121212211111111111111111", "positions_angstrom": [[2.295, 5.446, 9.833], [6.035, 1.679, 12.912], [4.344, 0.61, 9.919], [3.048, 6.274, 8.609], [6.208, 8.274, 10.261], [3.704, 4.766, 6.144], [3.866, 1.414, 7.655], [5.294, 4.914, 14.441], [0.755, 8.958, 12.233], [5.513, 8.206, 5.53], [7.049, 5.869, 11.934], [8.765, 9.824, 6.462], [5.03, 0.634, 8.471], [2.208, 0.648, 5.706], [2.018, 7.992, 11.56], [9.268, 6.023, 13.336], [5.666, 7.251, 9.187], [7.454, 7.828, 13.65], [8.369, 1.422, 10.006], [8.962, 6.721, 6.653], [5.65, 5.718, 9.782], [8.94, 5.704, 7.933], [10.147, 10.12, 5.618], [4.138, 8.823, 17.108], [7.987, 1.631, 8.449], [7.657, 6.452, 5.683], [0.04, 3.918, 9.09], [5.44, 9.821, 7.58], [5.764, 9.775, 5.973], [8.961, 4.293, 8.73], [4.605, 6.314, 13.915], [6.567, 1.198, 14.361], [1.8, 0.482, 10.174], [3.611, 1.467, 6.054], [2.461, 5.691, 5.541], [8.162, 6.871, 12.52], [8.666, 0.412, 7.652], [1.435, 4.062, 9.992], [1.766, 6.825, 7.788], [1.129, 9.716, 9.367], [6.324, 6.992, 7.727], [8.024, 4.421, 10.044], [4.98, 2.754, 12.342], [6.371, 1.542, 8.522], [6.106, 6.777, 6.121], [9.046, 10.035, 12.627], [8.414, 3.063, 7.8], [5.112, 5.533, 5.718], [1.868, 8.387, 9.995], [1.471, 6.856, 6.179], [1.664, 6.559, 12.101], [10.119, 9.638, 10.01], [4.819, 0.511, 5.378], [2.485, 9.138, 17.025], [8.879, 8.308, 7.058], [5.756, 3.613, 11.221], [3.632, 4.993, 7.765], [3.628, 3.132, 5.732], [9.211, 8.19, 15.7], [2.48, 2.856, 9.607], [9.748, 9.134, 11.507], [8.168, 1.286, 14.621], [1.202, 9.896, 6.124], [1.726, 8.403, 5.644], [6.623, 4.887, 10.728], [1.096, 9.805, 7.728], [4.09, 7.516, 8.808], [7.354, 10.024, 5.645], [0.922, 3.783, 11.522], [3.596, 2.055, 11.81], [3.042, 1.53, 10.346], [10.402, 6.494, 5.912], [4.288, 9.951, 22.711], [9.545, 9.946, 22.723], [5.435, 1.198, 23.145], [2.099, 9.925, 18.852], [1.752, 3.235, 17.304], [0.509, 2.946, 21.326], [4.629, 2.577, 18.034], [5.76, 6.45, 21.326], [5.431, 4.701, 23.14], [4.32, 7.684, 18.248], [4.284, 6.448, 22.71], [8.291, 2.946, 21.14], [6.081, 1.109, 17.477], [1.626, 1.198, 21.608], [6.98, 4.698, 19.507], [8.522, 9.767, 14.562], [7.17, 2.973, 17.442], [3.015, 6.451, 19.065], [0.511, 9.948, 21.328], [8.286, 6.45, 21.139], [2.017, 1.308, 19.444], [4.55, 10.236, 17.782], [1.73, 4.783, 19.445], [1.621, 8.197, 21.604], [1.777, 9.504, 14.009], [2.937, 3.093, 18.92], [7.509, 8.122, 19.433], [2.995, 1.203, 23.084], [0.458, 8.202, 16.675], [10.688, 8.192, 23.138], [5.824, 4.449, 17.715], [5.43, 8.198, 23.141], [6.85, 4.829, 14.575], [3.457, 10.231, 14.365], [8.249, 1.198, 23.101], [0.496, 4.845, 17.469], [4.285, 2.948, 22.713], [7.04, 1.189, 19.429], [3.034, 6.444, 21.121], [9.936, 6.851, 17.848], [1.622, 4.696, 21.606], [3.04, 9.959, 21.123], [3.237, 8.787, 12.343], [5.766, 9.951, 21.331], [8.391, 2.863, 19.053], [7.132, 5.986, 17.302], [2.991, 4.699, 23.079], [9.543, 2.944, 22.723], [0.506, 6.445, 21.323], [9.5, 4.519, 18.749], [8.246, 8.199, 23.096], [6.876, 4.699, 21.622], [10.688, 4.695, 23.14], [5.635, 1.702, 15.575], [3.038, 2.946, 21.122], [1.648, 7.721, 14.938], [2.992, 8.2, 23.073], [10.145, 4.915, 15.737], [8.24, 6.355, 18.94], [9.652, 1.536, 18.574], [9.54, 6.444, 22.722], [7.512, 10.334, 17.002], [8.245, 4.697, 23.096], [8.295, 9.956, 21.14], [3.099, 6.319, 15.396], [10.692, 1.195, 23.143], [1.836, 8.094, 19.562], [6.88, 1.199, 21.625], [6.481, 10.056, 14.282], [5.765, 2.948, 21.332], [6.875, 8.199, 21.623], [4.23, 4.877, 18.9], [0.253, 9.623, 18.105], [3.267, 2.328, 15.412], [8.986, 7.713, 11.39], [8.608, 10.034, 18.839], [4.658, 4.914, 16.014], [4.579, 3.705, 13.602], [9.855, 2.252, 11.231], [2.232, 4.816, 14.693], [0.257, 10.139, 15.135], [10.734, 1.451, 16.544], [1.971, 6.375, 17.214], [4.554, 8.133, 15.731], [8.361, 6.101, 15.418], [5.06, 8.575, 13.583], [0.699, 5.064, 13.238], [7.266, 10.066, 10.346]]}, "notes_on_the_results": {"known_limit": "Where our DFT code holds a lanthanide's 4f shell in the core, it uses pslibrary's PAW files with an added f projector. That projector was set by agreement with VASP, so a repeat in VASP isn't wholly independent. "}, "run_times": ["melt and quench of 2 cells with the learned potential PET-MAD, 64 runs (160 atoms): 2,062 to 4,887 s each on 4 vCPUs (AMD EPYC, Intel Xeon).", "r²SCAN relaxation in our DFT code, 120 runs (160 atoms): 135 to 909 s each on 16 vCPUs (AMD EPYC, Intel Xeon).", "HSE06 single point in our DFT code, 3 runs (160 atoms): 547 to 818 s each on 16 vCPUs (AMD EPYC)."]}